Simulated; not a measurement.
{"defect": "a vacancy of O", "place": "5.4 Å into the amorphous SiO₂ from interface 1, relaxed Si₀.₅Ge₀.₅(001) under SiO₂", "stack": "SiO₂ on relaxed Si₀.₅Ge₀.₅(001)", "series": ["the O vacancy in a stack of SiO₂ on relaxed Si₀.₅Ge₀.₅(001), by its depth at interface 1, relaxed Si₀.₅Ge₀.₅(001) under SiO₂"], "model": "The clean cell has 212 atoms and is 11.1 × 11.1 Å in the plane. It repeats 18 Å of Si₀.₅Ge₀.₅ and 12 Å of amorphous SiO₂, with no vacuum. In the plane the Si₀.₅Ge₀.₅ has r²SCAN's lattice constant (a = 5.550 Å). The alloy is ordered, but its atoms that bond to the film's anions are all Si, and those that bear H are Ge. Its band edges are those of a 16-atom cell, which in r²SCAN lay within 0.06 eV (about 10% of the gap) of the mean of six random 64-atom ones. The film is one small, fully bonded network of about 2.2 g/cm³, which stands in for the glass. The channel's atoms with one, two and three bonds to O number 5, 2 and 1 at interface 1, and 4, 3 and 2 at interface 2. The cell is one of 48 networks that were annealed by switching bonds under a model of springs, with four H atoms on chosen sorts of site. The learned potential PET-MAD relaxed the lowest, and r²SCAN chose among eight for a low energy, a clean gap, a small field in the channel and a usual density. The cell was aged until 47 anneals and pushes with PET-MAD proposed nothing that r²SCAN put 0.01 eV lower. r²SCAN then relaxed its atoms and its period. A real interface has many local structures, and this is only one.", "method": "Plane-wave PAW DFT in our DFT code, with waves that fade out about a cutoff of 510 eV and end at 561, the one k-point (¼, ¼, ¼) and 0.01 eV of Gaussian smearing. The meta-GGA r²SCAN and the screened hybrid HSE06 each relaxed all the atoms, at a fixed lattice. The learned potential PET-MAD, which knows no charge, relaxed 48 starts near this site and proposed 12 forms. Rough neutral single points, and then the relaxed states' orbitals, suggested which charges could be stable with the Fermi level between about -1.6 and 2.5 eV on HSE06's scale below. No charge past ±4 was tried, nor past ±2 in a cell that differs from the clean one only by an O atom or an added H. r²SCAN relaxed the likeliest forms, and some that were built by rule, with the charge +2, +1 or 0. In each charge that it held, it also relaxed any new form among the lowest two that another learned potential found from those forms and 32 or more distortions. That search had two rounds, whose starts and forms are counted together, repeats included. The second had more and other distortions, and handed up to twice as many forms to r²SCAN. HSE06 relaxed the lowest of them and further starts, with the charge 0. Each charge's lowest state was then solved again, in every functional, with a free spin and a search for lower electronic states. A charge counts only if it stays at the defect. Its periodic images are removed by this study's own solution of Komsa and Pasquarello's model, with a Gaussian charge and a fitted dipole between layers of calculated permittivity, lined up at the far atoms. As a check, HSE06 relaxed each state again in a cell of twice the area, without that search. A layer's band edges are calculated apart, in the same functional on a k-mesh, and lined up by the potential at its inner atoms. They are the bulk material's, and lack a thin layer's confinement, though a monolayer's are those of the lone sheet. A crystal's have r²SCAN's shift from spin–orbit coupling, which nothing else has, and a glass's lie in the tails of its bands. No energy has vibrations or temperature.", "known_errors": "Against 10 measured levels of dangling bonds at Si and SiC under SiO₂, HSE06 was 0.58 eV off on average (28% of the gap). That failed our check, as it did no better between like cases than predicting no change. On Si its +1/0 levels were on average 0.31 eV too low (28%), and its 0/−1 levels 0.13 eV too high (12%). On SiC those of a C adatom over a second-layer C, which may not be the measured centre, were 2.01 eV too high (62%). Against 46 measured levels of main-group defects in bulk crystals, placed in the middle of such stacks' channels, HSE06 gave a value for 43, and was 0.13 eV off on average (7% of the gap). That missed our marks, but beat predicting no change between like cases. Against 24 measured levels of transition metals placed likewise, HSE06 was 0.18 eV off on average (13% of the gap). That passed our check. Against 9 measured levels in insulators, which are less surely assigned, HSE06 gave a value for 7, and was 0.54 eV off on average (8% of the insulator's calculated gap), mostly too low. That missed our marks, but beat predicting no change between like cases. Against 36 measured valence offsets at insulators, HSE06 was 0.73 eV off on average (36% of their size), mostly too low. That missed our marks, but beat predicting no change between like cases. HSE06's isotropic hyperfine couplings were a median of 22% from 9 measured ones. That missed our marks, but beat predicting no change between like cases. This stack's HSE06 barrier for electrons from Si₀.₅Ge₀.₅ into amorphous SiO₂, as a mean over its interfaces, is 0.82 eV (27%) under one laboratory's measurement. A 4×4 k-mesh moved r²SCAN's formation energies of seven defects by up to 0.03 eV (about 1%) in a stack on Si that is 12 Å wide, and a Si vacancy's by 0.18 eV (about 5%) in one of 11 Å. The search for forms had one round unless the method says two, and it can miss a lower one, above all in a glass. After one round, a harder search put some charge over 0.1 eV lower in r²SCAN in 18 of 70 random defects, by 0.55 eV on average (19% of those formation energies) and up to 1.3. After two, a third round did so in 8 of 50 others, by 0.47 eV on average (23% of those formation energies) and up to 1.0. A state with fewer than two unpaired electrons had our DFT code's light search for lower electronic states, and its standard one lowered none of 180 such states. In 139 defects, VASP's r²SCAN levels on the same structures differed by 0.02 eV on average (0.8% of the first layer's HSE06 gap).", "notes": ["Other charges were tried only in r²SCAN, which gave none that HSE06 took up. This cell can't show a shallow level.", "The defect may have further levels in its own layer's wider gap, since a charge whose orbital lies in the bands of Si₀.₅Ge₀.₅ can't be kept on it here."], "conventions": "Edges, levels and orbitals count from each functional's own valence edge of Si₀.₅Ge₀.₅, where that layer comes nearest to the defect. A formation energy has the Fermi level there, and exchanges atoms with O₂ molecules. Atoms keep their numbers in the clean stack. The near atoms' places count from the defect's centre, with z across the layers. Each is at its periodic image nearest that, so a bond may cross the cell's edge. An IAO charge is an atom's charge in our DFT code's intrinsic atomic orbitals.", "the_site_in_the_clean_stack_in_HSE06": {"atoms": [{"atom": "O153", "bonds_angstrom": ["Si 1.607", "Si 1.608"], "bond_angles_degrees": [147.0], "iao_charge": -0.92}], "distances_between_its_neighbours_angstrom": [3.08]}, "band_edges_eV": {"HSE06": {"Si₀.₅Ge₀.₅": {"valence": 0.0, "conduction": 0.93}, "amorphous SiO₂": {"valence": -4.26, "conduction": 3.21}}, "HISS": {"Si₀.₅Ge₀.₅": {"valence": 0.0, "conduction": 1.18}, "amorphous SiO₂": {"valence": -4.8, "conduction": 3.74}}, "TASK": {"Si₀.₅Ge₀.₅": {"valence": 0.0, "conduction": 0.9}, "amorphous SiO₂": {"valence": -4.01, "conduction": 4.48}}, "r²SCAN": {"Si₀.₅Ge₀.₅": {"valence": 0.0, "conduction": 0.6}, "amorphous SiO₂": {"valence": -3.63, "conduction": 2.73}}, "G₀W₀ from HSE06, in the bulk crystal, on HSE06's scale, with no like correction to the defect's levels": {"known_error": "G₀W₀'s edges aren't shown to be better than the hybrids'. It has no vertex terms or vibrations, its gap of Si is 1.41 eV, or 26% over the 1.12 measured at room temperature, and a start from r²SCAN made seven crystals' gaps 6 to 15% narrower.", "Si₀.₅Ge₀.₅": {"valence": -0.55, "conduction": 0.62}}}, "lowest held charges as the Fermi level rises through the gap of Si₀.₅Ge₀.₅": {"HSE06": ["0"], "HISS": ["0"], "TASK": ["0"], "r²SCAN": ["0"]}, "charge_states": [{"charge": "0", "formation_energy_eV": {"HSE06": 5.54, "HISS": 5.97, "r²SCAN": 5.71}, "in_HSE06": {"net_spin_moment_mu_B": 0, "atoms": [{"atom": "Si134", "bonds_angstrom": {"O174": 1.626, "O184": 1.628, "O190": 1.639, "Si135": 2.48}, "bond_angles_degrees": [104.0, 104.1, 106.9, 107.7, 114.5, 118.5], "iao_charge": 1.41, "iao_charge_in_the_clean_stack": 1.85}, {"atom": "Si135", "bonds_angstrom": {"O160": 1.616, "O197": 1.635, "O149": 1.64, "Si134": 2.48}, "bond_angles_degrees": [105.7, 105.9, 106.0, 106.3, 109.9, 121.9], "iao_charge": 1.39, "iao_charge_in_the_clean_stack": 1.84}], "distances_across_the_defect_angstrom": {"Si134–Si135": 2.48}, "new_bonds_angstrom": {"Si134–Si135": 2.48}, "largest_move_of_a_host_atom_angstrom": {"within 5 Å": 0.59, "beyond": 0.2}, "included_correction_for_periodic_images_eV": 0.0, "near_atoms_angstrom": {"Si134": [-1.15, -0.21, -0.59], "Si135": [0.96, -0.71, 0.6], "O184": [-1.98, 1.05, 0.01], "O149": [1.73, 0.41, 1.51], "O190": [-1.1, -0.02, -2.22], "O197": [2.08, -1.29, -0.46], "O160": [0.62, -1.94, 1.59], "O174": [-2.1, -1.49, -0.28], "O185": [2.11, 0.41, -2.44], "Si114": [2.26, -1.14, -2.05], "O203": [1.25, 2.68, -1.5], "O188": [1.03, -1.94, -2.68], "Si124": [2.56, 1.9, -2.0], "O166": [-2.27, -1.93, 2.3], "Si130": [-3.05, -2.04, 0.91], "Si129": [-3.29, 1.95, -0.29], "Si125": [3.0, 0.53, 2.54]}}, "change of HSE06's formation energy in a cell of twice the area, eV": -0.05}], "to_add_to_HSE06's_formation_energies_eV": {"with O from amorphous SiO₂ that is in equilibrium with the element Si": -4.29}, "charges_tried_and_not_held": {"r²SCAN": {"+2": "a hole lay in the stack's own filled states, wholly or in part"}}, "agreement_of_the_functionals": {"formation_energies_of_one_sign": "1 of 1"}, "run_times": ["r²SCAN relaxation in our DFT code (212 atoms): 49 s on 16 vCPUs (AMD EPYC).", "search of the defect's forms with the learned potential PET-MAD, 2 runs (211 atoms): 175 to 239 s each on 16 vCPUs (AMD EPYC).", "r²SCAN single point with a search for lower states in our DFT code (212 atoms): 142 s on 16 vCPUs (AMD EPYC).", "r²SCAN rough single points on the proposed forms in our DFT code, 2 runs (211 atoms): 62 to 96 s each on 16 vCPUs (AMD EPYC 9755, Intel Xeon 6975P-C).", "r²SCAN relaxation in our DFT code, 8 runs (211 atoms): 11 to 21 s each on one H100.", "relaxations with a learned potential, and not DFT, 2 runs (211 atoms): 4 to 13 s each on one shared H100.", "r²SCAN single point with a search for lower states in our DFT code (211 atoms): 11 s on one H100.", "HSE06 relaxation in our DFT code (212 atoms): 384 s on 16 vCPUs (AMD EPYC).", "HSE06 single point with a search for lower states in our DFT code, 2 runs (211 to 212 atoms): 35 to 36 s each on one H100.", "HSE06 relaxation in our DFT code, 2 runs (211 to 423 atoms): 15 to 40 s each on one H100.", "HISS single point with a search for lower states in our DFT code (211 atoms): 47 s on one H100.", "HISS single point with a search for lower states in our DFT code (212 atoms): 56 s on one H200.", "TASK single point with a search for lower states in our DFT code (211 atoms): 11 s on one H100.", "TASK single point with a search for lower states in our DFT code (212 atoms): 108 s on 16 vCPUs (AMD EPYC).", "HSE06 relaxation in our DFT code (424 atoms): 531 s on 60 vCPUs (AMD EPYC)."]}